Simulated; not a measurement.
{"formula": "Bi3(TeO6)(BO3)", "space_group": "P6_3", "property": "point defect", "of": {"defect": "Co on Te's site"}, "method": {"name": "HSE06 supercell at one k-point, with the atoms held where r²SCAN left them after a search in PBEsol, and corrected for its size", "program": "VASP 6.6.1, with our DFT code for the band gap and the permittivities, and pydefect 0.10.1 for the correction", "known_error": "Twelve levels of V to Ni in five semiconductors, none an oxide or halide, lay 0.2 eV too near the valence band on average and up to 0.75."}, "notes": ["Charges from +3 to −4 were calculated, in a supercell of 84 atoms whose images lie 10.6 Å apart. There, at one mean-value k-point, away from Γ, VASP relaxed 38 defect structures with PBEsol, and then, with r²SCAN, the best at each charge that the defect held. A relaxation stops, often at its first step in the second functional, once it is predicted to gain under 4 meV more in the first or 8 meV in the second, and that gain is counted. One that runs out of steps may have up to 50 meV left. The size correction (after Kumagai and Oba) uses a static permittivity of 18 to 44 by axis.", "Only the nearest neighbours are listed, so longer bonds may be left out.", "The remaining notes are on the crystal's structure and ground state.", "With spin–orbit coupling a gap in r²SCAN is usually too narrow, so it needn't be nearer the real one than the gap without."], "caution": "Some of these results are doubtful; see the notes after them.", "values": {"host_band_gap_eV": 4.03, "stable_charges": null, "transition_levels": [{"charges": "+3/+2", "above_valence_band_eV": null, "below_conduction_band_eV": null}, {"charges": "+2/+1", "above_valence_band_eV": 0.04, "below_conduction_band_eV": 3.99}, {"charges": "+1/-2", "above_valence_band_eV": 0.89, "below_conduction_band_eV": 3.14}, {"charges": "-2/-3", "above_valence_band_eV": 1.56, "below_conduction_band_eV": 2.47}, {"charges": "-3/-4", "above_valence_band_eV": 2.56, "below_conduction_band_eV": 1.47}]}, "structure": {"cell": {"a": 8.798, "c": 5.87}, "sites": [["Bi", "6c", 0.0491, 0.3466, 0], ["B", "2a", 0, 0, 0.1851], ["Te", "2b", "1/3", "2/3", 0.5275], ["O", "6c", 0.079, 0.1799, 0.6798], ["O", "6c", 0.1249, 0.5842, 0.7161], ["O", "6c", 0.2141, 0.7538, 0.3395]], "relaxed_in": "r²SCAN", "starting_structure": "a measured one from the Crystallography Open Database"}, "ground_state": {"method": "r²SCAN", "program": "our DFT code", "energy_above_hull_meV_per_atom": 0, "magnetic_order": "none"}, "notes_on_the_results": {"notes": ["VASP then ran HSE06 on eight of the defect's structures and on the perfect cell, with the atoms held. Those are the states that were stable in r²SCAN or might become so, with any other spin that lay lowest in PBEsol but that neither of the two could hold, and the hybrid hasn't tested any other charge. The valence-band top is the perfect cell's highest level, moved by r²SCAN's step from its k-point to the true top, and the gap of 4.0 eV is HSE06's by our DFT code. These values leave out spin–orbit coupling, which narrows the ground state's gap by 0.45 eV.", "A carrier is widely spread in the hybrid. In so small a cell its exchange with itself and the size correction then make its level too deep, so that isn't settled.", "As the Fermi level rises through the gap, the defect's charge seems to go from +3 to +2, then +1, then −2, then −3, then −4. (+3/+2) isn't settled, and came out 0.01 eV above the valence-band top and 4.02 eV below the conduction-band bottom. (+2/+1) lies 0.04 eV above the valence-band top and 3.99 eV below the conduction-band bottom. (+1/−2) lies 0.89 eV above the valence-band top and 3.14 eV below the conduction-band bottom. It takes more than one electron at once (negative U), and there the charge 0 lies 0.86 eV higher and −1 lies 0.14 eV higher. (−2/−3) lies 1.56 eV above the valence-band top and 2.47 eV below the conduction-band bottom. (−3/−4) lies 2.56 eV above the valence-band top and 1.47 eV below the conduction-band bottom.", "Counting from the valence-band top, the study from r²SCAN's energies, in the same gap, has (+3/+2) at 0.20 eV; (+2/+1) at 0.55 eV; (+1/−1) at 0.84 eV; (−1/−2) at 1.31 eV; (−2/−3) at 2.05 eV; (−3/−4) at 3.25 eV.", "At a charge of −3, it has 6 O at 1.93 to 1.96 Å, where Te had 6 O at 1.94 Å. At a charge of −4, with three unpaired electrons and 92% of the atoms' spin on one Co, it has 6 O at 2.05 to 2.14 Å, where Te had 6 O at 1.94 Å. At a charge of −2, with one unpaired electron and 82% of the atoms' spin on one Co, it has 6 O at 1.82 to 1.95 Å, where Te had 6 O at 1.94 Å. At a charge of +1, with two unpaired electrons and 72% of the atoms' spin on one Co, it has 6 O at 1.76 to 1.93 Å, where Te had 6 O at 1.94 Å, and lies 0.3 Å off the site, and one O atom has moved 1.0 Å off its site, and two O have formed a bond of 1.43 Å. At a charge of +2, with three unpaired electrons and 51% of the atoms' spin on one Co, it has 6 O at 1.77 to 1.96 Å, where Te had 6 O at 1.94 Å, and lies 0.4 Å off the site, and one O atom has moved 1.0 Å off its site, and two O have formed a bond of 1.42 Å.", "At a charge of +3, HSE06 leaves a force of 1.7 eV/Å, net of any in the perfect cell, on an atom, so that state might gain up to some tenths of an eV by relaxing. At a charge of +3 a carrier has a wide orbital, which in so small a cell gains up to 0.11 eV too much by exchange with itself, so it may be bound that much less.", "At a charge of −4 at least one starting structure didn't settle, or rearranged the whole cell, and is left out. Where Co has a partly filled d or f shell, its levels are less sure, since its structures and spins come from semilocal functionals, and a hybrid too can misplace such a shell. That near the valence-band top, and at so high a charge, (+3/+2) and (+2/+1) may not lie in the gap at all, given the error of the correction for the cell's size.", "In r²SCAN another spin lay about as low at a charge of +2. The hybrid may not have been run with that spin, so such a charge may be more stable than it seems here.", "In the study in r²SCAN, the last electron at a charge of −4 is bound hardly more deeply, if at all, than one that traps itself in the perfect crystal, which gains 0.74 eV with its self-interaction avoided. So it may belong or pass to the host, and that charge may not be stable. In such a compound of Bi, HSE06's gap may be too wide as well as too narrow, and the levels' depths err with it.", "The remaining notes are on the crystal's structure and ground state.", "Without spin–orbit coupling, a wide gap in r²SCAN of an oxide of Bi is typically within about 10% of the measured edge of absorption."]}, "run_times": {"this_property": ["Our DFT code, HSE06 single point with band energies (28 atoms, 36 k-points, bands at 4 k-points): 3.6 min on 16 vCPUs (AMD EPYC).", "Our DFT code, r²SCAN single point with band energies (28 atoms, 80 k-points, bands at 4 k-points): 34 s on 4 vCPUs (AMD EPYC).", "Our DFT code, r²SCAN DFPT Γ-point phonons, permittivity and Born charges with their ground state (28 atoms, 36 k-points, further k-points of its own for the field's response): 1.8 min on 16 vCPUs (AMD EPYC).", "pydefect, finite-size charge corrections, 53 runs: 2 to 6 s each on 4 vCPUs, summing to 2.2 min.", "Its runs, timed or not, include those on the perfect crystal, and the semilocal search for the defect's structures."]}}